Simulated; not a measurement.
{"material": "amorphous SiO₂/largely crystalline HfO₂ with an oxide layer of 50% Ge and 50% Lu", "family": "dipole layers between amorphous silica and largely crystalline hafnia", "design": {"dopant": "Ge", "codopant": "Lu", "share": 50}, "added_cations_1e14_per_cm2": {"Ge": 3.63, "Lu": 3.63}, "method": "Learned potentials made this structure. NEP89 quenched the two films, and PET-MAD relaxed them, and then, with every mass set to 25 u, melted the middle of the stack at 5000 K, held it at 3200 K for 4.5 ps, cooled it to 1400 K in 9 ps and then to 100 K, and relaxed it. r²SCAN at 500 eV (PAW, Γ point, dipole correction) then relaxed it for up to 12 steps, towards 0.12 eV/Å. Atoms tagged 0 stayed where the potentials put them, and those tagged 2 moved as one body. The undoped stacks' and crystalline oxides' values were calculated beforehand in the DFT code, with the same PAW files. A threshold shift is the vacuum step of a blank, which is the same stack with a layer of HfO₂, less this stack's.", "check_against_measurements": "This method missed its check: for six elements, differences between mean shifts were 0.32 V off, where 0.25 was allowed and predicting no change gives 0.44. That supports a large change's direction, and not its size. The other quantities are unchecked. No measured shift was compared for Ge. No measured shift was compared for Lu.", "limits": "There is no silicon channel, gate metal or fixed charge, and the layer was put at the interface by hand. The potentials have no explicit long-range electrostatics. PET-MAD's energies favour large dipoles more than r²SCAN's do, so it probably exaggerates differences between layers. The slab's free faces can set its gap. The melt's height is fixed by an assumed volume for each oxide, which the added thickness mostly repeats.", "note": "This is one small glass. Its step scatters from glass to glass by 0.6 to 1.2 V, depending on the layer, so only the mean of many is a prediction. A state's shares are as the DFT code divides it among the atoms, and another division would give other shares.", "zero_of_the_shifts": "The blank only adds HfO₂ to HfO₂, which should shift nothing, yet its vacuum step lies 0.26 ± 0.05 V from that of the stack with no layer, for an unknown cause. So the zero of these shifts is unsure by about that much, and those from the blank were mostly more negative than the measured ones. This layer's mean shift is negative from the blank and positive from the stack with no layer, so the calculation doesn't show which way it moves a threshold.", "threshold_shift_of_all_cells_V": {"mean": -0.124, "standard_error": 0.075, "cells": 124, "mean_from_the_stack_with_no_layer": 0.142}, "r2SCAN": {"vacuum_step_hafnia_less_silica_eV": -2.392, "slab_gap_eV": 3.362, "highest_filled_state_shares": {"O": 0.77, "Si": 0.03, "Hf": 0.01, "Ge": 0.17, "Lu": 0.02}, "lowest_empty_state_shares": {"O": 0.4, "Si": 0.0, "Hf": 0.6, "Ge": 0.0, "Lu": 0.0}, "threshold_shift_V": 0.872, "largest_force_left_eV_per_angstrom": 0.1, "dopants": {"Ge": {"effective_coordination_number": 3.69, "oxygen_bond_angstrom": 1.784, "share_of_its_oxygens_on_Si": 0.38, "share_of_its_oxygens_on_Hf": 0.31}, "Lu": {"effective_coordination_number": 5.52, "oxygen_bond_angstrom": 2.224, "share_of_its_oxygens_on_Si": 0.37, "share_of_its_oxygens_on_Hf": 0.63}}, "Si_O_Si_bridges": 42, "oxygens_on_one_Si": 12, "O_O_bonds": 1}, "structure_from_the_learned_potentials": {"cell_angstrom": [10.5, 10.5, 29.0], "elements": "O Si O Si O O O Si O O Si Si O O Si Si O Si O Si O O O O O O Si O O Si Si O Si O O O O O O O O O Si O Si Si Si Si O O O O O O O O Si Si O O O O Si Si O O Si O O O O Si O O Hf O Hf O O O O O O O Hf Hf O Hf O O O O O O O O O O O Hf O Hf O O O Hf Hf O Hf O Hf O O O O Hf O O O O O Hf Hf Hf O Hf O Hf O O O O O Hf Hf O Hf Hf Hf O Hf O Hf O Ge Ge O O O O O Ge O O O O O Lu O O Lu O Ge Lu Lu O", "tags": "1001101011100111000101100011100111001000000110010111100010001011001111101211211111111112221221112222222121112221222121212221111122212112222111221111111111111111111111", "positions_angstrom": [[5.686, 0.503, 11.948], [8.084, 5.656, 6.521], [2.458, 1.23, 7.717], [0.079, 1.28, 12.261], [4.091, 6.134, 9.868], [4.621, 7.228, 5.426], [2.239, 2.81, 9.818], [8.967, 0.831, 7.105], [3.764, 6.814, 12.408], [6.376, 8.539, 10.699], [2.544, 3.06, 11.379], [7.81, 8.662, 6.723], [7.625, 8.585, 8.356], [8.36, 6.853, 10.529], [3.053, 6.137, 11.133], [6.974, 9.438, 9.52], [8.011, 5.58, 8.15], [2.859, 3.557, 5.688], [8.404, 7.239, 6.194], [7.422, 7.622, 11.599], [5.014, 1.647, 7.164], [8.272, 8.466, 12.649], [9.256, 2.204, 12.013], [6.356, 9.006, 6.091], [0.539, 3.223, 7.886], [4.599, 8.04, 7.889], [5.537, 2.001, 11.317], [9.436, 4.501, 10.197], [6.402, 6.63, 12.403], [5.016, 5.669, 5.84], [3.93, 6.607, 8.316], [6.602, 2.867, 12.166], [1.24, 7.378, 9.155], [2.528, 4.667, 11.572], [9.648, 1.973, 6.157], [4.716, 5.544, 7.418], [0.272, 0.219, 11.007], [10.43, 6.488, 8.873], [6.643, 5.344, 5.756], [5.637, 10.237, 8.679], [2.336, 6.854, 8.073], [2.965, 3.714, 7.3], [6.07, 1.26, 8.311], [8.314, 4.229, 13.51], [5.118, 7.213, 13.197], [10.417, 3.417, 6.367], [4.815, 8.59, 6.36], [9.448, 6.881, 16.175], [9.85, 0.458, 8.4], [8.499, 9.901, 10.146], [4.2, 0.569, 14.158], [1.424, 2.252, 12.265], [1.788, 7.043, 10.658], [3.967, 4.629, 5.093], [7.546, 1.38, 7.664], [0.984, 8.976, 8.965], [5.514, 10.401, 13.448], [3.644, 0.997, 6.575], [3.87, 9.921, 6.145], [9.304, 4.615, 6.136], [4.04, 2.503, 11.63], [1.226, 3.705, 5.384], [9.006, 5.899, 9.408], [8.137, 3.364, 12.147], [8.76, 9.914, 6.318], [3.258, 1.998, 5.328], [10.14, 10.033, 9.664], [5.311, 8.812, 13.356], [5.918, 2.067, 9.729], [1.346, 3.257, 16.526], [8.303, 7.996, 15.967], [2.073, 2.758, 8.252], [3.165, 10.467, 18.199], [3.218, 9.091, 22.085], [8.518, 3.435, 18.31], [6.512, 7.825, 18.243], [1.465, 7.977, 22.37], [1.388, 7.738, 20.161], [1.456, 2.508, 20.22], [9.998, 7.154, 17.732], [9.1, 5.312, 16.048], [8.501, 7.293, 20.107], [10.232, 2.087, 18.179], [7.089, 4.842, 18.601], [3.273, 1.227, 19.782], [3.311, 6.507, 19.806], [5.032, 2.493, 20.196], [10.216, 0.064, 23.473], [8.464, 4.162, 23.899], [4.963, 4.161, 23.907], [1.563, 0.016, 20.128], [8.467, 1.356, 23.848], [1.468, 9.416, 23.897], [4.982, 7.728, 20.306], [6.83, 2.293, 18.293], [1.772, 5.392, 19.191], [10.215, 9.092, 22.084], [8.464, 9.414, 23.899], [4.965, 6.604, 23.85], [3.217, 5.311, 23.475], [10.212, 1.314, 21.889], [3.218, 0.061, 23.476], [1.462, 6.606, 23.842], [10.33, 9.839, 18.441], [1.461, 1.357, 23.846], [10.178, 0.853, 19.832], [10.31, 6.462, 19.656], [4.478, 9.382, 16.228], [6.716, 0.062, 23.476], [3.218, 3.842, 22.085], [8.464, 2.726, 22.373], [8.354, 10.344, 19.878], [6.712, 3.843, 22.086], [3.217, 1.315, 21.893], [4.966, 9.413, 23.903], [1.312, 3.569, 18.472], [6.71, 6.565, 21.894], [6.609, 10.396, 17.761], [6.713, 9.093, 22.083], [3.264, 2.766, 18.336], [10.215, 6.564, 21.889], [8.464, 7.977, 22.373], [6.714, 5.311, 23.477], [1.694, 9.153, 18.558], [4.394, 4.794, 16.869], [6.964, 1.245, 16.267], [4.815, 5.231, 19.603], [4.913, 9.152, 18.162], [1.468, 4.164, 23.899], [3.217, 6.565, 21.892], [4.969, 1.356, 23.852], [1.557, 8.939, 16.545], [8.467, 6.603, 23.843], [5.19, 3.642, 18.298], [6.578, 6.513, 19.706], [10.216, 3.84, 22.084], [4.965, 7.975, 22.374], [1.467, 2.726, 22.372], [10.216, 5.312, 23.472], [3.548, 4.065, 14.349], [6.721, 0.981, 19.836], [3.32, 7.807, 18.318], [4.964, 2.725, 22.376], [6.714, 1.317, 21.892], [9.44, 3.931, 14.871], [3.89, 5.441, 15.31], [5.027, 6.597, 14.695], [5.274, 2.278, 16.45], [2.098, 0.83, 15.625], [6.836, 0.235, 14.41], [8.505, 2.455, 20.19], [1.667, 7.719, 15.316], [10.294, 0.568, 13.726], [5.002, 10.428, 19.852], [8.835, 0.154, 16.249], [10.478, 7.37, 14.96], [8.363, 2.799, 16.268], [8.388, 9.093, 17.901], [8.093, 4.158, 10.701], [2.358, 6.212, 15.746], [0.068, 1.492, 15.921], [2.51, 8.738, 14.166], [3.185, 10.004, 15.228], [3.302, 2.599, 15.779], [8.785, 9.467, 14.337], [9.96, 4.609, 19.05]]}, "structure_after_r2SCAN": {"cell_angstrom": [10.5, 10.5, 29.0], "elements": "O Si O Si O O O Si O O Si Si O O Si Si O Si O Si O O O O O O Si O O Si Si O Si O O O O O O O O O Si O Si Si Si Si O O O O O O O O Si Si O O O O Si Si O O Si O O O O Si O O Hf O Hf O O O O O O O Hf Hf O Hf O O O O O O O O O O O Hf O Hf O O O Hf Hf O Hf O Hf O O O O Hf O O O O O Hf Hf Hf O Hf O Hf O O O O O Hf Hf O Hf Hf Hf O Hf O Hf O Ge Ge O O O O O Ge O O O O O Lu O O Lu O Ge Lu Lu O", "tags": "1001101011100111000101100011100111001000000110010111100010001011001111101211211111111112221221112222222121112221222121212221111122212112222111221111111111111111111111", "positions_angstrom": [[5.759, 0.507, 11.847], [8.084, 5.656, 6.521], [2.458, 1.23, 7.717], [0.156, 1.276, 12.159], [4.098, 6.122, 9.858], [4.621, 7.228, 5.426], [2.29, 2.831, 9.806], [8.967, 0.831, 7.105], [3.792, 6.8, 12.386], [6.402, 8.488, 10.662], [2.602, 3.08, 11.359], [7.81, 8.662, 6.723], [7.625, 8.585, 8.356], [8.385, 6.748, 10.518], [3.063, 6.142, 11.115], [6.987, 9.438, 9.519], [8.011, 5.58, 8.15], [2.859, 3.557, 5.688], [8.404, 7.239, 6.194], [7.435, 7.542, 11.537], [5.014, 1.647, 7.164], [8.319, 8.367, 12.568], [9.308, 2.154, 11.916], [6.356, 9.006, 6.091], [0.539, 3.223, 7.886], [4.599, 8.04, 7.889], [5.584, 2.027, 11.281], [9.506, 4.412, 10.076], [6.417, 6.549, 12.329], [5.016, 5.669, 5.84], [3.93, 6.607, 8.316], [6.676, 2.874, 12.122], [1.241, 7.378, 9.15], [2.532, 4.678, 11.568], [9.648, 1.973, 6.157], [4.716, 5.544, 7.418], [0.35, 0.209, 10.936], [10.43, 6.488, 8.873], [6.643, 5.344, 5.756], [5.637, 10.237, 8.679], [2.336, 6.854, 8.073], [2.965, 3.714, 7.3], [6.07, 1.26, 8.311], [8.525, 4.309, 13.259], [5.173, 7.201, 13.128], [10.417, 3.417, 6.367], [4.815, 8.59, 6.36], [9.68, 6.847, 15.92], [9.85, 0.458, 8.4], [8.525, 9.881, 10.147], [4.362, 0.559, 14.106], [1.483, 2.254, 12.226], [1.793, 7.048, 10.655], [3.967, 4.629, 5.093], [7.546, 1.38, 7.664], [0.984, 8.976, 8.965], [5.644, 10.376, 13.338], [3.644, 0.997, 6.575], [3.87, 9.921, 6.145], [9.304, 4.615, 6.136], [4.092, 2.519, 11.628], [1.226, 3.705, 5.384], [9.036, 5.842, 9.378], [8.215, 3.347, 11.993], [8.76, 9.914, 6.318], [3.258, 1.998, 5.328], [10.161, 10.012, 9.633], [5.414, 8.796, 13.239], [5.919, 2.108, 9.694], [1.614, 3.194, 16.239], [8.485, 7.911, 15.775], [2.073, 2.758, 8.252], [3.441, 10.343, 17.942], [3.521, 8.964, 21.793], [8.794, 3.358, 18.032], [6.805, 7.731, 17.992], [1.769, 7.85, 22.079], [1.684, 7.63, 19.884], [1.743, 2.394, 19.935], [10.31, 7.107, 17.451], [9.392, 5.281, 15.763], [8.798, 7.199, 19.826], [10.515, 2.017, 17.91], [7.36, 4.759, 18.278], [3.549, 1.106, 19.499], [3.61, 6.375, 19.511], [5.324, 2.383, 19.904], [10.52, -0.063, 23.182], [8.768, 4.035, 23.608], [5.267, 4.034, 23.615], [1.842, -0.107, 19.862], [8.771, 1.229, 23.556], [1.771, 9.289, 23.605], [5.272, 7.611, 20.021], [7.12, 2.206, 18.025], [2.047, 5.289, 18.916], [10.519, 8.965, 21.792], [8.768, 9.287, 23.607], [5.269, 6.478, 23.558], [3.521, 5.184, 23.184], [10.516, 1.188, 21.597], [3.521, -0.066, 23.184], [1.766, 6.479, 23.55], [10.633, 9.78, 18.123], [1.765, 1.23, 23.554], [10.471, 0.765, 19.54], [10.608, 6.361, 19.36], [4.726, 9.284, 15.997], [7.019, -0.065, 23.184], [3.522, 3.715, 21.793], [8.768, 2.599, 22.082], [8.644, 10.263, 19.606], [7.015, 3.716, 21.794], [3.521, 1.188, 21.602], [5.27, 9.286, 23.611], [1.61, 3.474, 18.174], [7.014, 6.438, 21.602], [6.837, 10.324, 17.524], [7.017, 8.966, 21.792], [3.538, 2.617, 18.048], [10.519, 6.437, 21.597], [8.768, 7.85, 22.081], [7.018, 5.184, 23.186], [1.967, 9.036, 18.296], [4.469, 4.782, 16.742], [7.222, 1.204, 16.044], [5.124, 5.116, 19.366], [5.192, 9.032, 17.908], [1.772, 4.037, 23.607], [3.52, 6.438, 21.6], [5.273, 1.229, 23.56], [1.964, 8.804, 16.253], [8.77, 6.476, 23.551], [5.449, 3.557, 18.01], [6.873, 6.401, 19.418], [10.52, 3.713, 21.792], [5.269, 7.848, 22.083], [1.771, 2.599, 22.08], [10.52, 5.185, 23.181], [3.81, 3.994, 14.139], [6.984, 0.879, 19.546], [3.603, 7.69, 18.053], [5.268, 2.598, 22.084], [7.018, 1.19, 21.6], [9.716, 3.94, 14.546], [4.01, 5.36, 15.148], [5.1, 6.609, 14.636], [5.582, 2.35, 16.177], [2.252, 0.727, 15.487], [7.01, 0.191, 14.23], [8.8, 2.365, 19.915], [1.858, 7.648, 14.935], [10.415, 0.534, 13.603], [5.272, 10.312, 19.611], [9.042, 0.093, 16.064], [10.628, 7.462, 14.684], [8.653, 2.737, 16.001], [8.65, 9.03, 17.676], [8.142, 4.029, 10.498], [2.403, 6.085, 15.362], [0.267, 1.46, 15.682], [2.684, 8.754, 13.865], [3.323, 9.879, 15.121], [3.581, 2.437, 15.472], [8.978, 9.385, 14.165], [10.238, 4.529, 18.756]]}, "run_times": ["melt and quench of 2 cells with the learned potential PET-MAD, 64 runs (166 atoms): 2,081 to 5,269 s each on 4 vCPUs (AMD EPYC, Intel Xeon).", "r²SCAN relaxation, 128 runs (166 atoms): 111 to 739 s each on 16 vCPUs (AMD EPYC, Intel Xeon).", "HSE06 single point, 4 runs (166 atoms): 415 to 2,049 s each on 16 vCPUs (AMD EPYC, Intel Xeon)."]}